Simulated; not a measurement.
{"formula": "Zn3(VO)2(PO4)4", "space_group": "Fmm2", "property": "elastic stiffness", "method": {"name": "r²SCAN, from the stresses under small strains with the atoms relaxed, at 0 K", "program": "dft", "known_error": "In our tests of r²SCAN on semiconductors and insulators without moments, the bulk modulus was typically 6% from the measured one (167 crystals), and the shear modulus 4%, mostly too high (57)."}, "notes": ["The remaining notes are on the crystal's structure and ground state.", "The gap in r²SCAN is typically 20 to 30% too narrow, by our tests."], "caution": "Some of these results are doubtful; see the notes after them.", "structure": {"cell": {"a": 12.156, "b": 12.318, "c": 9.282}, "sites": [["Zn", "4a", 0, 0, 0], ["Zn", "8c", 0, 0.119, 0.3936], ["V", "8b", 0.25, 0.25, 0.2121], ["P", "8c", 0, 0.1889, 0.7412], ["P", "8d", 0.1953, 0, 0.2383], ["O", "8b", 0.25, 0.25, 0.0437], ["O", "8c", 0, 0.1161, 0.8673], ["O", "8c", 0, 0.1416, 0.5935], ["O", "8d", 0.1109, 0, 0.3637], ["O", "8d", 0.1398, 0, 0.0939], ["O", "16e", 0.0985, 0.2274, 0.2623], ["O", "16e", 0.2318, 0.1027, 0.7586]], "relaxed_in": "r²SCAN", "starting_structure": "a calculated one from the Alexandria database"}, "values": {"bulk_modulus_GPa": null, "shear_modulus_GPa": null, "young_modulus_GPa": null, "poisson_ratio": null, "elastically_stable": null, "elastic_constants_GPa": null, "density_g_per_cm3": 3.39}, "ground_state": {"method": "r²SCAN", "program": "dft", "energy_above_hull_meV_per_atom": 48, "magnetic_order": "none"}, "notes_on_the_results": {"notes": ["A strain of about 1% moves atoms by up to 0.32 Å, too far for the stresses to be taken as linear in it, so there are no reliable elastic constants. The crystal is very soft along that motion, or unstable. Atoms of the site O2, counting that element's sites in the structure's order, move furthest, one of them roughly along [011], under the strain ε₁ = +1%, ε₄ = +1.5% (x along a and y in the plane of a and b).", "A linear fit to the stresses all the same gives, in GPa, C₁₁ = 170, C₁₂ = 33.8, C₁₃ = 20.6, C₂₂ = 178, C₂₃ = 23.0, C₃₃ = 62.3, C₄₄ = 9.8, C₅₅ = 5.9, C₆₆ = 16.8 (atoms relaxed under strains of about 1%, x along a and y in the plane of a and b). Hill's mean of those gives a bulk modulus of 55.9 GPa and a shear modulus of 21.0 GPa. These numbers may be far off, and don't count as results."]}, "run_times": {"this_property": ["r²SCAN relaxation in a fixed cell for the elastic constants, 6 runs (27 atoms, 4×4×4 k-mesh): from 41 s (7 steps) to 91 s (17 steps) on 16 vCPUs (AMD EPYC), summing to 5.5 min."]}}